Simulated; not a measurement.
{"material": "amorphous Ba₀.₉Al₀.₁O₁.₀₅ on 3C-SiC", "family": "amorphous insulators on silicon, germanium and other cubic channels", "design": {"channel": "3C-SiC", "host": "Ba", "guest": "Al", "share": 0.1, "nitrogen": 0}, "what": "one periodic stack of amorphous Ba₀.₉Al₀.₁O₁.₀₅ and 3C-SiC(001), with two interfaces", "formula": "Al4Ba32C60O58Si70", "method": "A stack is periodic, with two abrupt interfaces on 3C-SiC(001), and has no native oxide, interlayer, hydrogen or fixed charge. Both of the channel's faces end in Si. The insulator has just enough extra anions to take the electrons of the faces' cut bonds. The insulator was melted and quenched between the faces by the learned potential PET-MAD, with every mass set to 25 u, under restraints that keep the channel whole, its back bonds free of anions, the anions apart and the film unpolarised. Then r²SCAN relaxed it for up to about eight steps at one k-point, with the channel's inner planes held, and lined up the two sides by the potentials at their atoms. The insulator's edges are medians over 6 cells of the glass alone, which PET-MAD quenched and r²SCAN relaxed. They are from PBE0 with 1/ε∞ of exact exchange, in one snapshot of PET-MAD's zero-point and 300 K vibrations. The channel's edges are HSE06's at r²SCAN's lattice, with the valence edge raised as spin–orbit coupling raises r²SCAN's. The code is our DFT code, but for the channel's lattice and spin–orbit shift and the glass's ε∞, which are VASP's.", "check_against_measurements": {"summary": "This method failed its check, against internal photoemission from one group on 12 channels and photoemission from seven groups on silicon. Between channels, a change in the insulator's conduction edge over the channel's valence edge was 0.68 eV off (root mean square), where 0.5 was allowed and predicting no change gives 0.70. A change of insulator was 0.69 eV off for electrons, against 0.64, and 0.87 for holes, against 0.92. Without silica, both were about twice as far off as predicting no change. Against internal photoemission, the conduction edges of insulators other than silica lay 0.5 eV too low on silicon, on average, and 0.5 eV too high on germanium. Barriers for holes were 0.7 eV too high on average, and Al₂O₃'s and HfO₂'s on silicon 0.9 to 2.3 eV too high. Nine of the alloy channels weren't compared, SiGe among them. The channel's gap, which the barrier for electrons subtracts, is unchecked, as are the density, the permittivity and the bonds.", "properties": {}}, "caveats": ["The potential feels no long-range field, and it sets where the ions near the interface end up, and so the interface's dipole. Melting eight pairs again in r²SCAN moved their mean barriers by up to 0.7 eV, and the standard errors leave that out.", "A stack has a gap if r²SCAN gives it over 0.3 eV at its one k-point. The others are averaged in, and the mean is unsound if they are the majority.", "By our own rule, a cell is partly crystallised if its cations' strongest Bragg peak is over half a perfect crystal's. Glassy ones have 0.15 to 0.4 of it, and some lie between.", "The hybrid's gaps of these glasses can miss those of real films by about 2 eV either way. Silica's is 9.9 eV against a measured 8.9 (Afanas'ev and Stesmans, 2000)."], "this_stack": {"electron_barrier_ev": 1.182, "hole_barrier_ev": 0.708, "r2scan_gap_at_one_k_point_ev": 1.362}, "mean_of_all_stacks": {"electron_barrier_ev": 1.633, "hole_barrier_ev": 0.257, "percent_with_a_gap": 100.0}, "partly_crystallised": false, "strongest_bragg_peak_of_the_cations": 0.294, "mean_atom_of_the_channel_faces": {"bonds_to_insulator_anions": 2.1, "bonds_to_insulator_cations": 0.0, "bonds_along_the_face": 0.0, "share_with_under_four_bonds": 0.0}, "largest_force_left_ev_angstrom": 0.141, "quench_ps": 13.8, "structure_from_learned_potential": {"lattice_angstrom": [[8.708, 4.354, 0.0], [-4.354, 8.708, 0.0], [0.0, 0.0, 37.331]], "sites_fractional": [["Si", 0.0351, 0.0072, 0.3539], ["Si", 0.3204, 0.1076, 0.3448], ["Si", 0.1818, 0.3956, 0.345], ["Si", 0.4718, 0.4759, 0.354], ["Si", 0.391, 0.7932, 0.3452], ["Si", 0.6704, 0.9015, 0.3565], ["Si", 0.6047, 0.2014, 0.3478], ["Si", 0.8974, 0.299, 0.3472], ["Si", 0.8227, 0.6175, 0.3548], ["Si", 0.1108, 0.7037, 0.3458], ["C", 0.2507, 0.2514, 0.3181], ["C", 0.3539, 0.9495, 0.3183], ["C", 0.4484, 0.6375, 0.322], ["C", 0.5459, 0.349, 0.3208], ["C", 0.6493, 0.0469, 0.3217], ["C", 0.7506, 0.7574, 0.3252], ["C", 0.8472, 0.4571, 0.3227], ["C", 0.9543, 0.1454, 0.3223], ["C", 0.0567, 0.8573, 0.3208], ["C", 0.1475, 0.5502, 0.3181], ["Si", 0.099, 0.1978, 0.2906], ["Si", 0.2013, 0.902, 0.2902], ["Si", 0.3008, 0.5971, 0.2905], ["Si", 0.4011, 0.3013, 0.29], ["Si", 0.5043, 0.9997, 0.2905], ["Si", 0.6026, 0.6973, 0.2934], ["Si", 0.6977, 0.4038, 0.2923], ["Si", 0.8015, 0.0956, 0.2925], ["Si", 0.8993, 0.8052, 0.2931], ["Si", 0.9954, 0.5014, 0.2907], ["C", 0.15, 0.05, 0.2624], ["C", 0.45, 0.15, 0.2624], ["C", 0.35, 0.45, 0.2624], ["C", 0.65, 0.55, 0.2624], ["C", 0.55, 0.85, 0.2624], ["C", 0.85, 0.95, 0.2624], ["C", 0.75, 0.25, 0.2624], ["C", 0.05, 0.35, 0.2624], ["C", 0.95, 0.65, 0.2624], ["C", 0.25, 0.75, 0.2624], ["Si", 0.0, 0.0, 0.2333], ["Si", 0.3, 0.1, 0.2333], ["Si", 0.2, 0.4, 0.2333], ["Si", 0.5, 0.5, 0.2333], ["Si", 0.4, 0.8, 0.2333], ["Si", 0.7, 0.9, 0.2333], ["Si", 0.6, 0.2, 0.2333], ["Si", 0.9, 0.3, 0.2333], ["Si", 0.8, 0.6, 0.2333], ["Si", 0.1, 0.7, 0.2333], ["C", 0.25, 0.25, 0.2041], ["C", 0.35, 0.95, 0.2041], ["C", 0.45, 0.65, 0.2041], ["C", 0.55, 0.35, 0.2041], ["C", 0.65, 0.05, 0.2041], ["C", 0.75, 0.75, 0.2041], ["C", 0.85, 0.45, 0.2041], ["C", 0.95, 0.15, 0.2041], ["C", 0.05, 0.85, 0.2041], ["C", 0.15, 0.55, 0.2041], ["Si", 0.1, 0.2, 0.175], ["Si", 0.2, 0.9, 0.175], ["Si", 0.3, 0.6, 0.175], ["Si", 0.4, 0.3, 0.175], ["Si", 0.5, 1.0, 0.175], ["Si", 0.6, 0.7, 0.175], ["Si", 0.7, 0.4, 0.175], ["Si", 0.8, 0.1, 0.175], ["Si", 0.9, 0.8, 0.175], ["Si", 1.0, 0.5, 0.175], ["C", 0.15, 0.05, 0.1458], ["C", 0.45, 0.15, 0.1458], ["C", 0.35, 0.45, 0.1458], ["C", 0.65, 0.55, 0.1458], ["C", 0.55, 0.85, 0.1458], ["C", 0.85, 0.95, 0.1458], ["C", 0.75, 0.25, 0.1458], ["C", 0.05, 0.35, 0.1458], ["C", 0.95, 0.65, 0.1458], ["C", 0.25, 0.75, 0.1458], ["Si", 0.0, 0.0, 0.1166], ["Si", 0.3, 0.1, 0.1166], ["Si", 0.2, 0.4, 0.1166], ["Si", 0.5, 0.5, 0.1166], ["Si", 0.4, 0.8, 0.1166], ["Si", 0.7, 0.9, 0.1166], ["Si", 0.6, 0.2, 0.1166], ["Si", 0.9, 0.3, 0.1166], ["Si", 0.8, 0.6, 0.1166], ["Si", 0.1, 0.7, 0.1166], ["C", 0.25, 0.25, 0.0875], ["C", 0.35, 0.95, 0.0875], ["C", 0.45, 0.65, 0.0875], ["C", 0.55, 0.35, 0.0875], ["C", 0.65, 0.05, 0.0875], ["C", 0.75, 0.75, 0.0875], ["C", 0.85, 0.45, 0.0875], ["C", 0.95, 0.15, 0.0875], ["C", 0.05, 0.85, 0.0875], ["C", 0.15, 0.55, 0.0875], ["Si", 0.101, 0.2021, 0.0592], ["Si", 0.1994, 0.8974, 0.0601], ["Si", 0.2983, 0.5949, 0.0564], ["Si", 0.4006, 0.303, 0.0574], ["Si", 0.4989, 0.0004, 0.0604], ["Si", 0.6012, 0.6969, 0.0581], ["Si", 0.7015, 0.4077, 0.0566], ["Si", 0.7987, 0.1062, 0.0593], ["Si", 0.8981, 0.7961, 0.0578], ["Si", 0.9994, 0.5032, 0.0555], ["C", 0.1511, 0.0476, 0.0316], ["C", 0.4523, 0.1455, 0.0305], ["C", 0.3528, 0.4466, 0.0239], ["C", 0.652, 0.5562, 0.0267], ["C", 0.5439, 0.8528, 0.0315], ["C", 0.8455, 0.955, 0.0311], ["C", 0.7525, 0.2541, 0.0274], ["C", 0.0551, 0.3447, 0.0269], ["C", 0.9457, 0.6543, 0.0251], ["C", 0.2439, 0.7525, 0.0295], ["Si", 0.9972, 0.0066, 0.0053], ["Si", 0.3058, 0.0823, 0.0041], ["Si", 0.212, 0.3649, 0.9956], ["Si", 0.5196, 0.5059, 0.9921], ["Si", 0.3973, 0.7959, 0.0033], ["Si", 0.6876, 0.9177, 0.0052], ["Si", 0.5969, 0.2024, 0.0011], ["Si", 0.9078, 0.2895, 0.998], ["Si", 0.7658, 0.6264, 0.9836], ["Si", 0.0894, 0.7268, 0.9995], ["Ba", 0.8873, 0.802, 0.4366], ["O", 0.7186, 0.7942, 0.9778], ["O", 0.36, 0.834, 0.5678], ["O", 0.4588, 0.1523, 0.3694], ["O", 0.5011, 0.8754, 0.4785], ["O", 0.6406, 0.5469, 0.9594], ["Ba", 0.1563, 0.9458, 0.6088], ["Ba", 0.9202, 0.7415, 0.7136], ["O", 0.6498, 0.314, 0.4856], ["O", 0.574, 0.9584, 0.6098], ["O", 0.9281, 0.8448, 0.793], ["O", 0.7522, 0.2508, 0.3695], ["O", 0.7714, 0.9661, 0.489], ["O", 0.0424, 0.3483, 0.3692], ["O", 0.0415, 0.5759, 0.5609], ["Ba", 0.8146, 0.9122, 0.9208], ["O", 0.3702, 0.2864, 0.569], ["O", 0.1652, 0.4165, 0.9566], ["Ba", 0.2113, 0.7028, 0.5213], ["Ba", 0.757, 0.4744, 0.8947], ["Ba", 0.267, 0.9318, 0.4316], ["O", 0.7514, 0.618, 0.393], ["O", 0.2524, 0.1712, 0.7245], ["Ba", 0.4473, 0.1728, 0.6293], ["O", 0.0421, 0.8789, 0.9795], ["Ba", 0.5857, 0.1509, 0.8545], ["O", 0.7154, 0.6675, 0.4826], ["O", 0.7188, 0.9591, 0.394], ["O", 0.0539, 0.9679, 0.8926], ["O", 0.6522, 0.1606, 0.7941], ["Ba", 0.835, 0.0754, 0.6712], ["Ba", 0.7842, 0.4011, 0.4334], ["Ba", 0.0754, 0.3941, 0.7026], ["O", 0.9095, 0.9336, 0.6139], ["O", 0.5403, 0.3308, 0.9775], ["Ba", 0.6833, 0.7894, 0.8023], ["Al", 0.6588, 0.8291, 0.5009], ["O", 0.9129, 0.228, 0.7272], ["O", 0.1629, 0.1823, 0.6491], ["Ba", 0.1143, 0.3319, 0.588], ["Ba", 0.0084, 0.6111, 0.8174], ["Ba", 0.5253, 0.1073, 0.7298], ["Ba", 0.2338, 0.3734, 0.4448], ["Ba", 0.054, 0.0631, 0.7572], ["O", 0.4328, 0.6635, 0.9785], ["Ba", 0.7606, 0.38, 0.7648], ["Ba", 0.0568, 0.2327, 0.914], ["Ba", 0.0059, 0.0975, 0.4911], ["Ba", 0.5886, 0.0996, 0.4499], ["O", 0.6981, 0.9205, 0.8596], ["Ba", 0.3539, 0.0734, 0.5297], ["O", 0.9858, 0.9628, 0.3921], ["O", 0.5466, 0.4566, 0.3911], ["O", 0.5754, 0.6611, 0.6071], ["O", 0.9953, 0.3603, 0.4705], ["Ba", 0.7805, 0.0655, 0.5675], ["O", 0.1897, 0.068, 0.3691], ["Ba", 0.6976, 0.4349, 0.6372], ["O", 0.3541, 0.9809, 0.6718], ["O", 0.2514, 0.7495, 0.3688], ["O", 0.3497, 0.941, 0.9798], ["O", 0.8743, 0.6381, 0.9486], ["O", 0.8097, 0.2169, 0.8822], ["O", 0.1351, 0.6594, 0.9619], ["Al", 0.5308, 0.8127, 0.5824], ["O", 0.7912, 0.3286, 0.5813], ["O", 0.3101, 0.4412, 0.37], ["O", 0.9794, 0.53, 0.7553], ["O", 0.9524, 0.1354, 0.979], ["O", 0.1044, 0.8593, 0.4741], ["O", 0.018, 0.4986, 0.897], ["O", 0.0976, 0.1012, 0.5535], ["O", 0.2589, 0.2075, 0.9783], ["O", 0.6534, 0.8194, 0.5475], ["Ba", 0.8624, 0.468, 0.5215], ["Ba", 0.5145, 0.6507, 0.4395], ["O", 0.3023, 0.1437, 0.4652], ["O", 0.8982, 0.3844, 0.9627], ["Ba", 0.5243, 0.7969, 0.6664], ["Al", 0.022, 0.527, 0.9439], ["Al", 0.2097, 0.074, 0.6861], ["O", 0.5158, 0.8373, 0.3713], ["O", 0.0726, 0.96, 0.6974], ["O", 0.7635, 0.5584, 0.8235], ["O", 0.8965, 0.5643, 0.6629], ["Ba", 0.9169, 0.0447, 0.8385], ["O", 0.9826, 0.6553, 0.3702], ["O", 0.6467, 0.0555, 0.9798], ["O", 0.3553, 0.5401, 0.484], ["Ba", 0.5107, 0.4493, 0.5334], ["Ba", 0.2274, 0.8279, 0.9193], ["Ba", 0.8598, 0.6952, 0.5996], ["O", 0.6148, 0.242, 0.6784], ["O", 0.6944, 0.8909, 0.7092]]}, "structure_after_r2scan": {"lattice_angstrom": [[8.708, 4.354, 0.0], [-4.354, 8.708, 0.0], [0.0, 0.0, 37.331]], "sites_fractional": [["Si", 0.0351, 0.0048, 0.3551], ["Si", 0.3197, 0.1074, 0.3454], ["Si", 0.1826, 0.3959, 0.3458], ["Si", 0.4726, 0.4739, 0.3547], ["Si", 0.3915, 0.7929, 0.3457], ["Si", 0.6717, 0.8989, 0.3572], ["Si", 0.6044, 0.2012, 0.3486], ["Si", 0.8979, 0.2981, 0.3477], ["Si", 0.8219, 0.6134, 0.355], ["Si", 0.1101, 0.7028, 0.3461], ["C", 0.2509, 0.2514, 0.3185], ["C", 0.3535, 0.9493, 0.3188], ["C", 0.4484, 0.6373, 0.3224], ["C", 0.5462, 0.3484, 0.321], ["C", 0.6495, 0.046, 0.3225], ["C", 0.7504, 0.7552, 0.3255], ["C", 0.848, 0.4554, 0.3227], ["C", 0.9546, 0.144, 0.323], ["C", 0.0568, 0.8568, 0.3212], ["C", 0.1476, 0.5496, 0.3184], ["Si", 0.0992, 0.1974, 0.2911], ["Si", 0.2012, 0.9021, 0.2905], ["Si", 0.301, 0.5967, 0.2909], ["Si", 0.401, 0.3013, 0.2904], ["Si", 0.5043, 0.9994, 0.291], ["Si", 0.6024, 0.697, 0.2938], ["Si", 0.6979, 0.4032, 0.2926], ["Si", 0.8014, 0.0952, 0.293], ["Si", 0.8992, 0.8045, 0.2935], ["Si", 0.9958, 0.5012, 0.291], ["C", 0.15, 0.05, 0.2624], ["C", 0.45, 0.15, 0.2624], ["C", 0.35, 0.45, 0.2624], ["C", 0.65, 0.55, 0.2624], ["C", 0.55, 0.85, 0.2624], ["C", 0.85, 0.95, 0.2624], ["C", 0.75, 0.25, 0.2624], ["C", 0.05, 0.35, 0.2624], ["C", 0.95, 0.65, 0.2624], ["C", 0.25, 0.75, 0.2624], ["Si", 0.0, 0.0, 0.2333], ["Si", 0.3, 0.1, 0.2333], ["Si", 0.2, 0.4, 0.2333], ["Si", 0.5, 0.5, 0.2333], ["Si", 0.4, 0.8, 0.2333], ["Si", 0.7, 0.9, 0.2333], ["Si", 0.6, 0.2, 0.2333], ["Si", 0.9, 0.3, 0.2333], ["Si", 0.8, 0.6, 0.2333], ["Si", 0.1, 0.7, 0.2333], ["C", 0.25, 0.25, 0.2041], ["C", 0.35, 0.95, 0.2041], ["C", 0.45, 0.65, 0.2041], ["C", 0.55, 0.35, 0.2041], ["C", 0.65, 0.05, 0.2041], ["C", 0.75, 0.75, 0.2041], ["C", 0.85, 0.45, 0.2041], ["C", 0.95, 0.15, 0.2041], ["C", 0.05, 0.85, 0.2041], ["C", 0.15, 0.55, 0.2041], ["Si", 0.1, 0.2, 0.175], ["Si", 0.2, 0.9, 0.175], ["Si", 0.3, 0.6, 0.175], ["Si", 0.4, 0.3, 0.175], ["Si", 0.5, 1.0, 0.175], ["Si", 0.6, 0.7, 0.175], ["Si", 0.7, 0.4, 0.175], ["Si", 0.8, 0.1, 0.175], ["Si", 0.9, 0.8, 0.175], ["Si", 1.0, 0.5, 0.175], ["C", 0.15, 0.05, 0.1458], ["C", 0.45, 0.15, 0.1458], ["C", 0.35, 0.45, 0.1458], ["C", 0.65, 0.55, 0.1458], ["C", 0.55, 0.85, 0.1458], ["C", 0.85, 0.95, 0.1458], ["C", 0.75, 0.25, 0.1458], ["C", 0.05, 0.35, 0.1458], ["C", 0.95, 0.65, 0.1458], ["C", 0.25, 0.75, 0.1458], ["Si", 0.0, 0.0, 0.1166], ["Si", 0.3, 0.1, 0.1166], ["Si", 0.2, 0.4, 0.1166], ["Si", 0.5, 0.5, 0.1166], ["Si", 0.4, 0.8, 0.1166], ["Si", 0.7, 0.9, 0.1166], ["Si", 0.6, 0.2, 0.1166], ["Si", 0.9, 0.3, 0.1166], ["Si", 0.8, 0.6, 0.1166], ["Si", 0.1, 0.7, 0.1166], ["C", 0.25, 0.25, 0.0875], ["C", 0.35, 0.95, 0.0875], ["C", 0.45, 0.65, 0.0875], ["C", 0.55, 0.35, 0.0875], ["C", 0.65, 0.05, 0.0875], ["C", 0.75, 0.75, 0.0875], ["C", 0.85, 0.45, 0.0875], ["C", 0.95, 0.15, 0.0875], ["C", 0.05, 0.85, 0.0875], ["C", 0.15, 0.55, 0.0875], ["Si", 0.1009, 0.2018, 0.0591], ["Si", 0.1992, 0.8972, 0.06], ["Si", 0.2981, 0.595, 0.0563], ["Si", 0.4, 0.3028, 0.0572], ["Si", 0.4993, 1.0, 0.0602], ["Si", 0.6015, 0.6973, 0.0579], ["Si", 0.7014, 0.4074, 0.0565], ["Si", 0.7989, 0.1049, 0.0592], ["Si", 0.8986, 0.7957, 0.0575], ["Si", 0.9997, 0.5031, 0.0555], ["C", 0.1511, 0.0473, 0.0319], ["C", 0.4519, 0.1452, 0.0308], ["C", 0.3515, 0.4468, 0.0241], ["C", 0.6522, 0.5562, 0.0266], ["C", 0.5454, 0.8529, 0.0313], ["C", 0.8455, 0.9539, 0.0311], ["C", 0.7521, 0.2531, 0.0279], ["C", 0.0544, 0.3446, 0.0273], ["C", 0.9472, 0.6538, 0.0253], ["C", 0.244, 0.7524, 0.0295], ["Si", 0.9978, 0.0054, 0.0055], ["Si", 0.3052, 0.0827, 0.0043], ["Si", 0.2108, 0.3651, 0.9959], ["Si", 0.5179, 0.5057, 0.9925], ["Si", 0.3978, 0.7967, 0.0036], ["Si", 0.6887, 0.9172, 0.0045], ["Si", 0.5968, 0.2014, 0.0016], ["Si", 0.9068, 0.2887, 0.9988], ["Si", 0.7635, 0.6256, 0.9833], ["Si", 0.0902, 0.7255, 0.9992], ["Ba", 0.8884, 0.784, 0.4361], ["O", 0.7207, 0.7944, 0.9769], ["O", 0.3749, 0.7604, 0.5707], ["O", 0.458, 0.1517, 0.37], ["O", 0.5126, 0.8439, 0.4845], ["O", 0.6364, 0.5473, 0.9593], ["Ba", 0.18, 0.8835, 0.6143], ["Ba", 0.9454, 0.6834, 0.7184], ["O", 0.6562, 0.2831, 0.4897], ["O", 0.5862, 0.8987, 0.6106], ["O", 0.9473, 0.8108, 0.7996], ["O", 0.753, 0.2502, 0.3699], ["O", 0.7835, 0.926, 0.495], ["O", 0.0426, 0.3477, 0.3698], ["O", 0.0499, 0.5243, 0.5652], ["Ba", 0.8305, 0.8992, 0.9183], ["O", 0.3815, 0.2194, 0.5735], ["O", 0.1627, 0.4151, 0.9569], ["Ba", 0.2038, 0.6622, 0.5223], ["Ba", 0.7495, 0.4525, 0.8978], ["Ba", 0.262, 0.9225, 0.4309], ["O", 0.7519, 0.6072, 0.3933], ["O", 0.2925, 0.1175, 0.7293], ["Ba", 0.4725, 0.1156, 0.6325], ["O", 0.0434, 0.8785, 0.9796], ["Ba", 0.5748, 0.1184, 0.8599], ["O", 0.7212, 0.631, 0.4804], ["O", 0.7234, 0.9495, 0.3951], ["O", 0.0731, 0.968, 0.8899], ["O", 0.6591, 0.1338, 0.8004], ["Ba", 0.8846, 0.0234, 0.6822], ["Ba", 0.7801, 0.392, 0.4366], ["Ba", 0.1059, 0.3292, 0.7143], ["O", 0.9302, 0.8684, 0.6274], ["O", 0.5406, 0.3307, 0.9784], ["Ba", 0.7008, 0.7579, 0.8006], ["Al", 0.6718, 0.7846, 0.504], ["O", 0.9597, 0.1622, 0.7488], ["O", 0.1691, 0.1214, 0.6573], ["Ba", 0.1175, 0.2724, 0.5934], ["Ba", 0.0175, 0.5805, 0.8251], ["Ba", 0.5574, 0.0545, 0.7355], ["Ba", 0.2268, 0.3395, 0.4444], ["Ba", 0.1227, 0.9861, 0.7686], ["O", 0.4311, 0.6631, 0.9792], ["Ba", 0.786, 0.3427, 0.7703], ["Ba", 0.0518, 0.2207, 0.915], ["Ba", 0.0125, 0.0649, 0.496], ["Ba", 0.5996, 0.0689, 0.4553], ["O", 0.6944, 0.898, 0.86], ["Ba", 0.3608, 0.0095, 0.5328], ["O", 0.9917, 0.9573, 0.3939], ["O", 0.5463, 0.4496, 0.3919], ["O", 0.5995, 0.6028, 0.6124], ["O", 0.9929, 0.3316, 0.4741], ["Ba", 0.8096, 0.9978, 0.5744], ["O", 0.1894, 0.0692, 0.3701], ["Ba", 0.7262, 0.3693, 0.6419], ["O", 0.3804, 0.9278, 0.6749], ["O", 0.2511, 0.7483, 0.3692], ["O", 0.3492, 0.9413, 0.9802], ["O", 0.8716, 0.6325, 0.948], ["O", 0.8014, 0.1881, 0.8861], ["O", 0.1316, 0.6583, 0.9612], ["Al", 0.5476, 0.7465, 0.5848], ["O", 0.8363, 0.2582, 0.5888], ["O", 0.3104, 0.4413, 0.3709], ["O", 0.0082, 0.4884, 0.7619], ["O", 0.9529, 0.1355, 0.9799], ["O", 0.1113, 0.834, 0.4746], ["O", 0.0144, 0.4866, 0.897], ["O", 0.1001, 0.0292, 0.56], ["O", 0.2594, 0.2086, 0.9788], ["O", 0.6731, 0.7497, 0.5502], ["Ba", 0.8589, 0.4244, 0.5264], ["Ba", 0.5061, 0.6362, 0.4403], ["O", 0.3105, 0.118, 0.4704], ["O", 0.895, 0.3835, 0.9636], ["Ba", 0.562, 0.7535, 0.6693], ["Al", 0.0196, 0.5225, 0.9437], ["Al", 0.2391, 0.0171, 0.6921], ["O", 0.5157, 0.8369, 0.3722], ["O", 0.1114, 0.8991, 0.7076], ["O", 0.7703, 0.5242, 0.825], ["O", 0.9212, 0.4927, 0.6709], ["Ba", 0.8953, 0.043, 0.8322], ["O", 0.9817, 0.6548, 0.3705], ["O", 0.6455, 0.0561, 0.9802], ["O", 0.3493, 0.5064, 0.4832], ["Ba", 0.4916, 0.3985, 0.5322], ["Ba", 0.2372, 0.8254, 0.9197], ["Ba", 0.8801, 0.6362, 0.6069], ["O", 0.6559, 0.1763, 0.6832], ["O", 0.7121, 0.8251, 0.7224]]}, "definitions": "The barrier for holes is the channel's valence edge less the insulator's, and that for electrons is the insulator's conduction edge less the channel's. By our own rule, the glass's valence edge passes over one filled level for every 20 anions, which in oxides usually puts it 0.2 to 0.7 eV under the highest, and with nitrogen can put it further. Its conduction edge passes over up to as many empty levels that are spread over fewer than ten atoms.", "run_times": ["r²SCAN and HSE06 on the channel's crystal in our DFT code (8 atoms): 9 s on 16 vCPUs (AMD EPYC).", "melt, quench and vibrations of the glass with PET-MAD, 6 runs (90 atoms): 2,175 to 2,946 s each on 4 vCPUs (AMD EPYC).", "r²SCAN relaxation of the glass in our DFT code, 6 runs (90 atoms): 245 to 1,020 s each on 16 vCPUs (AMD EPYC, Intel Xeon).", "levels of the glass in our DFT code, once with HSE06 and twice with dielectric-dependent PBE0, 6 runs (90 atoms): 290 to 783 s each on 16 vCPUs (AMD EPYC, Intel Xeon).", "melt and quench of the insulator on the channel with PET-MAD, 10 runs (224 atoms): 1,089 to 1,549 s each on 16 vCPUs (AMD EPYC).", "r²SCAN relaxation of the stack in our DFT code, 10 runs (224 atoms): 145 to 500 s each on 16 vCPUs (AMD EPYC, Intel Xeon)."]}